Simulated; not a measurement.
{"formula": "Sc2Ge", "space_group": "P4/nmm", "property": "electric field gradients and quadrupole couplings", "method": {"name": "r²SCAN", "program": "dft", "known_error": "In our tests on 74 crystals, none a known magnet or with a U, 83 quadrupole couplings lay typically 10% from the measured ones, but small ones can be far off, and in four salts with nearly degenerate d orbitals Fe's Mössbauer splittings were mostly 1.6 to 3 times too large."}, "notes": ["The gradients are for atoms at rest. Vzz is the tensor's principal value of largest size. A coupling is the size of eQVzz/h, for the isotope's tabulated quadrupole moment Q (Stone, IAEA, INDC(NDS)-0833, 2021). A site's number counts its element's sites in the structure's order.", "The gradients are those of the magnetic state, whose order, uneven filling of the orbitals or slight distortion can give a site a gradient or an asymmetry that the structure's symmetry forbids. Where it makes a site's atoms differ, the largest is given. An NQR line leaves out the hyperfine field of that order, which would split it."], "caution": "Some of these results are doubtful; see the notes after them.", "values": {"sites": {"Sc1": {"Vzz_1e21_V_per_m2": -2.79, "asymmetry": 0.0, "Vzz_axis": "along c", "isotope": "45Sc", "quadrupole_coupling_size_MHz": 14.9, "highest_NQR_line_MHz": 3.19}, "Sc2": {"Vzz_1e21_V_per_m2": -3.04, "asymmetry": 0.0, "Vzz_axis": "along c (towards a neighbouring Ge)", "isotope": "45Sc", "quadrupole_coupling_size_MHz": 16.2, "highest_NQR_line_MHz": 3.47}, "Ge": {"Vzz_1e21_V_per_m2": -0.7, "asymmetry": 0.0, "isotope": "73Ge", "quadrupole_coupling_size_MHz": 3.31, "highest_NQR_line_MHz": 0.551}}}, "structure": {"origin_choice": 2, "cell": {"a": 4.074, "c": 7.458}, "sites": [["Sc", "2a", 0.75, 0.25, 0], ["Sc", "2c", 0.25, 0.25, 0.352], ["Ge", "2c", 0.25, 0.25, 0.7267]], "relaxed_in": "r²SCAN", "starting_structure": "a calculated one from the Alexandria database"}, "ground_state": {"method": "r²SCAN", "program": "dft", "energy_above_hull_meV_per_atom": 57, "magnetic_order": "ferromagnetic", "kind_of_order_is_decided_in_this_method": false}, "notes_on_the_results": {"notes": ["At Ge, a coarser mesh of k-points may change the gradient by up to a quarter, or by 0.04 × 10²¹ V/m² where it is small.", "The remaining notes are on the crystal's structure and ground state.", "The magnetic order is undecided, since the lowest states are too close to rank with confidence. DFT often gives a metal weak moments that the real one lacks, so this one's may not be real."]}, "run_times": {"this_property": ["r²SCAN single point with electric field gradients, 2 runs (6 atoms, spin-polarised): 24 s (1,452 k-points) and 41 s (3,150 k-points) on 16 vCPUs (AMD EPYC)."]}}